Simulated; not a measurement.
{"capacitor": "A film of wurtzite AlN (0001), 8 cation planes thick, at the polar bulk's lattice, between CoAl(110) electrodes", "model": "It's a periodic stack at 0 K, which starts as one domain with abrupt, coherent interfaces, though the search may move their outermost anions. One slab of the electrode joins the film's top to the next image's bottom, which shorts the capacitor. The cell's area is 41.6 Å², each plane has 5 of the film's cations, and the electrodes are strained onto it. Unless a change is named, the film starts stoichiometric, in whole bilayers. Polarisation is counted from the flat, layered form's, so it points to the metal-polar face.", "method": "Plane-wave PAW DFT in VASP 6.6.1 at 520 eV, with 4 irreducible k-points, Gaussian smearing of 0.15 eV and no spin. For each face the learned potential PET-MAD proposed structures, from a basin-hopping search of the registry and the outermost atoms' places, at one orientation of the electrode. The whole stack's atoms and its third cell vector were then relaxed in r²SCAN+rVV10, with PET-MAD proposing the steps. Every other method is a single point on that structure. A barrier is the distance from the Fermi level to the film's band edge, extrapolated to its outermost cations along the straight line of the electrostatic potential at its middle's atoms, whose slope is the field. In a polar (001) fluorite that line is fitted with a tail from each face, which falls to 31% a plane, so its field is the one that the middle would have without the faces' distortions. r²SCAN+rVV10's edges are those of a crystal that repeats the film's middle, on a Γ-centred mesh and without spin–orbit coupling. Each other method's edges are those, moved by its difference from r²SCAN+rVV10 in the bulk. r²SCAN+rVV10, PBEsol, LDA and RPBE, whose gaps are too small, are each self-consistent in the whole stack. The values with HSE06's edges keep r²SCAN+rVV10's potential and Fermi level in the stack. The polarisation is the Berry phase of the crystal that repeats the middle, and the displacement field adds the electrons' response to the film's field, by PBEsol's optical permittivity. A layer's offset is null where it lacks a fifth or more of the bulk's anions. A contact is a pair within 1.2 times the sum of its covalent radii, and isn't a bond where anions lie between two metals.", "known_errors": "These ideal interfaces miss our marks against measured ones, which are rough, oxidised and full of defects. Our 52 barriers with HSE06's edges are a mean of 0.6 eV (28%) off, counting three that we couldn't calculate as wholly wrong, and their changes between electrodes 0.47 eV (94%), with 71% of signs right. In GaN the Fermi level always came out too near the valence band, by up to 1.2 eV. In our own tests, HSE06 in the whole stack differed from its edges alone by a mean of 0.15 eV, and by up to 0.7 (25%). An electrode twice as thick moved two stacks' barriers by up to 0.07 eV (3%), and Quantum ESPRESSO matched VASP's PBEsol barriers to a mean of 0.01 eV (under 1%). The barriers' changes on switching also miss our mark. Eight are a mean of 0.7 eV (130%) from measured ones, which is worse than guessing no change. SrRuO₃'s screening length on BaTiO₃ is 2.1 and 3.4 times two measured ones. An electrode twice as thick moved two stacks' changes by 0.05 eV (14 and 10%). Faces of nearly the same energy can have very different barriers, and the search can miss a lower one. Between HfO₂, Hf₀.₅Zr₀.₅O₂ and ZrO₂ on one electrode, beyond the usual shift between those films, 30% of the barriers differed by over 0.25 eV (14% of their mean), and the worst by 2.5 eV, which can reverse the change on switching. So such a difference may come from the face that was found, and not from the film or electrode.", "numerical_checks": "The relaxation took 4 DFT points, and left a largest force of 0.019 eV/Å. A single point with spin ended with moments of up to 1.14 µB, on Co, and an energy 0.349 eV a cell lower. A finer k-mesh moves PBEsol's barriers by up to 0.008 eV (0.2% of its gap), and the voltage across the film from 0.475 to 0.485 V (by 2%). Spin moves r²SCAN+rVV10's barriers by up to 0.039 eV (0.8% of its gap), and the voltage across the film from 0.553 to 0.502 V (by 9%).", "the_film's_bulk": {"lattice": "stress-free", "atoms_in_its_cell": 4, "that_cell's_r²SCAN+rVV10_edges_A": [3.101, 3.101, 4.968], "angles_deg": [90.0, 90.0, 120.0], "gaps_eV": {"r²SCAN+rVV10": 4.93, "PBEsol": 4.22, "LDA": 4.32, "RPBE": 4.34, "TASK": 6.01, "HSE06": 5.67}, "the_polar_phase's_r²SCAN+rVV10_polarisation_across_the_film_uC_per_cm2": 135.2, "its_PBEsol_optical_permittivity": 4.7}, "the_electrodes": {"crystal": "CsCl-type CoAl", "face": "CoAl(110)", "r²SCAN+rVV10_bulk_a_b_c_A": [2.817, 2.817, 2.817], "principal_strains_to_fit_the_film_percent": [-2.7, -4.7], "atomic_planes": 5, "atoms_in_its_first_plane": {"Al": 4, "Co": 4}}, "on_switching": {"about": "The downward state is the upward one inverted. Each polarity has its own lowest interfaces, so these include any change in their bonding or registry, which a real electrode may not follow. The effective screening length is ε₀ times the barrier's change over the displacement field's, and is negative where that bonding outweighs the imperfect screening.", "either_electrode": {"electron_barrier_with_the_polarisation_pointing_away_less_towards_it_eV": {"r²SCAN+rVV10": -0.55, "PBEsol": -0.47, "LDA": -0.44, "RPBE": -0.5, "the_methods_agree_in_sign": "yes", "PBEsol_on_a_finer_k-mesh": -0.49, "r²SCAN+rVV10_with_spin": -0.5}, "r²SCAN+rVV10_effective_screening_length_A": -0.018}}, "polarised_upwards": {"outcome": "It stays polar, with 101% of the bulk's polarisation across its middle.", "between_the_outermost_cation_planes_A": 17.45, "barriers_at_the_bottom_and_top_eV": {"HSE06's edges on r²SCAN+rVV10's line-up": {"for_electrons": [2.61, 3.16], "for_holes": [3.07, 2.52]}, "r²SCAN+rVV10": {"for_electrons": [2.52, 3.07], "for_holes": [2.42, 1.87]}, "PBEsol": {"for_electrons": [2.07, 2.55], "for_holes": [2.16, 1.68]}, "LDA": {"for_electrons": [2.18, 2.62], "for_holes": [2.16, 1.72]}, "RPBE": {"for_electrons": [2.14, 2.65], "for_holes": [2.21, 1.71]}, "PBEsol_on_a_finer_k-mesh": {"for_electrons": [2.07, 2.56], "for_holes": [2.16, 1.68]}, "r²SCAN+rVV10_with_spin": {"for_electrons": [2.56, 3.06], "for_holes": [2.38, 1.88]}}, "upward_field_in_the_film_MV_per_cm": {"r²SCAN+rVV10": 3.2, "PBEsol": 2.7, "LDA": 2.5, "RPBE": 2.9}, "r²SCAN+rVV10_in_the_middle": {"upward_polarisation_of_its_structure_at_no_field_uC_per_cm2": 136.6, "upward_displacement_field_uC_per_cm2": 137.9, "strain_across_the_film_percent": 0.2}, "r²SCAN+rVV10_cation_planes_from_the_bottom": {"height_A": [0.0, 2.49, 4.97, 7.46, 9.95, 12.44, 14.92, 17.45], "cations'_offset_above_their_layer's_anions_A": [0.59, 0.59, 0.6, 0.6, 0.6, 0.6, 0.6, 0.63], "that_offset_in_the_bulk_A": [0.59, 0.59, 0.59, 0.59, 0.59, 0.59, 0.59, 0.59], "states_at_the_Fermi_level_per_eV_and_cation": [0.0084, 0.0011, 0.00011, 1.5e-05, 3.6e-05, 0.00041, 0.0041, 0.022], "cations'_mean_Bader_charge_e": [2.39, 2.4, 2.4, 2.4, 2.4, 2.4, 2.4, 2.27]}, "r²SCAN+rVV10_interfaces": {"bottom": {"outermost_cations_to_the_electrode's_first_plane_A": 2.51, "that_plane's_buckling_A": 0.13, "outermost_non-metals'_heights_beyond_those_cations_A": {"N": [0.47, 0.61, 0.61, 0.64, 0.64]}, "contacts_from_the_film_to_the_electrode": [{"pair": "N–Co", "per_nm2": 7.2, "shortest_and_mean_A": [2.06, 2.14]}, {"pair": "N–Al", "per_nm2": 4.8, "shortest_and_mean_A": [2.07, 2.07]}, {"pair": "Al–Co", "per_nm2": 7.2, "shortest_and_mean_A": [2.58, 2.66]}, {"pair": "Al–Al", "per_nm2": 9.6, "shortest_and_mean_A": [2.73, 2.78]}], "Bader_charge_of_the_electrode's_nearer_half_e_per_nm2": 5.24, "outermost_non-metals'_mean_Bader_charges_e": {"N": -2.24}, "search": "Of 192 structures relaxed on PET-MAD, no other was distinct and low enough to try in DFT."}, "top": {"outermost_cations_to_the_electrode's_first_plane_A": 2.44, "that_plane's_buckling_A": 0.15, "outermost_non-metals'_heights_beyond_those_cations_A": {"N": [-0.67, -0.65, -0.64, -0.6, -0.6]}, "contacts_from_the_film_to_the_electrode": [{"pair": "Al–Co", "per_nm2": 12.0, "shortest_and_mean_A": [2.43, 2.67]}, {"pair": "Al–Al", "per_nm2": 9.6, "shortest_and_mean_A": [2.86, 2.87]}], "Bader_charge_of_the_electrode's_nearer_half_e_per_nm2": -5.44, "outermost_non-metals'_mean_Bader_charges_e": {"N": -2.4}, "search": "Of 192 structures relaxed on PET-MAD, no other was distinct and low enough to try in DFT."}}, "r²SCAN+rVV10_structure": {"formula": "N40Al60Co20", "cell_A": [[0.0, 5.371, 0.0], [-7.752, 2.685, 0.0], [1.579, -2.229, 30.521]], "only_these_atoms_are_printed": "those from 0.7 Å inside the outermost cations' planes to 3.7 Å outside", "atoms_x_y_z_A": "Co -0.75 3.18 -2.61; Co -0.82 0.50 -2.60; Co -4.66 5.93 -2.50; Co -4.66 3.21 -2.49; Al -2.68 1.80 -2.48; Al -6.63 7.16 -2.48; Al -6.61 4.46 -2.48; Al -2.70 4.46 -2.47; N -6.17 3.61 -0.64; N -3.14 3.61 -0.64; N -1.60 0.90 -0.61; N -7.71 6.27 -0.61; N -4.65 6.27 -0.47; Al -1.53 2.71 -0.07; Al -0.03 0.03 -0.06; Al -4.66 2.68 0.03; Al -6.18 5.39 0.05; Al -3.13 5.39 0.05; N -3.11 5.36 16.78; N -6.18 5.38 16.80; N -0.03 5.38 16.81; N -4.67 2.71 16.85; N -1.54 2.71 16.85; Al -1.59 0.91 17.37; Al -4.62 6.28 17.37; Al -7.70 6.28 17.48; Al -6.26 3.60 17.49; Al -3.10 3.60 17.55; Al -1.14 2.30 19.84; Al -5.00 2.30 19.84; Co -3.07 6.30 19.86; Al -1.14 4.94 19.89; Al -5.01 4.94 19.89; Co -6.95 6.31 19.90; Co -6.95 3.63 19.91; Co -3.07 3.63 19.99"}}, "run_times": ["r²SCAN+rVV10 relaxation of the film's bulk crystal in VASP (4 atoms): 126 s on 32 vCPUs (AMD EPYC).", "r²SCAN+rVV10, PBEsol, LDA, RPBE, TASK band edges of the film's bulk crystal in VASP (4 atoms): 22 s on 32 vCPUs (AMD EPYC).", "HSE06 band edges of the film's bulk crystal in VASP (4 atoms): 49 s on 32 vCPUs (AMD EPYC).", "r²SCAN+rVV10 Berry phases and PBEsol optical permittivity of the film's bulk crystal in VASP (4 atoms): 206 s on 32 vCPUs (Intel Xeon).", "r²SCAN+rVV10 relaxation of an electrode's bulk crystal in VASP (2 atoms): 168 s on 16 vCPUs (AMD EPYC).", "search for an interface's structure with the learned potential PET-MAD, 2 runs (80 atoms): 261 to 344 s each on 32 vCPUs (AMD EPYC, Intel Xeon).", "first relaxation of a capacitor with the learned potential PET-MAD (120 atoms): 14 s on 8 vCPUs (Intel Xeon).", "r²SCAN+rVV10 relaxation of a capacitor in VASP, with steps from PET-MAD (120 atoms): 1,574 s on 32 vCPUs (Intel Xeon).", "r²SCAN+rVV10 single point of a capacitor in VASP, with Bader charges by critic2 (120 atoms): 772 s on 32 vCPUs (AMD EPYC).", "PBEsol, LDA, RPBE single points of a capacitor in VASP (120 atoms): 514 s on 32 vCPUs (AMD EPYC).", "PBEsol single point of a capacitor in VASP (120 atoms): 479 s on 32 vCPUs (AMD EPYC).", "r²SCAN+rVV10 single point of a capacitor with spin in VASP (120 atoms): 1,270 s on 32 vCPUs (AMD EPYC).", "single points of a capacitor in VASP, with no result: 623 s on 32 vCPUs (Intel Xeon).", "r²SCAN+rVV10 band edges and Berry phase of a crystal that repeats the film's middle in VASP (4 atoms): 50 s on 32 vCPUs (AMD EPYC)."]}